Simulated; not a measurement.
{"formula": "Sc2RuAl3", "space_group": "P6_3/mmc", "property": "a calculation that gave no result", "of": {"calculation": "magnetocrystalline anisotropy", "settings": {"functional": "r2SCAN", "self-consistent": false}}, "method": {"name": "magnetocrystalline anisotropy, for the crystal as relaxed in r²SCAN", "program": "dft"}, "caution": "The crystal's structure or ground state is in some doubt; see the notes after the results.", "structure": {"cell": {"a": 5.276, "c": 8.539}, "sites": [["Sc", "4f", "1/3", "2/3", 0.0549], ["Ru", "2a", 0, 0, 0], ["Al", "6h", 0.8353, 0.6706, 0.25]], "relaxed_in": "r²SCAN", "starting_structure": "a calculated one from the Materials Project"}, "ground_state": {"method": "r²SCAN", "program": "dft", "energy_above_hull_meV_per_atom": 0, "magnetic_order": "ferromagnetic", "kind_of_order_is_decided_in_this_method": false}, "notes_on_the_results": {"notes": ["The anisotropy is not settled, since the spins' response to spin–orbit coupling could not be solved.", "The remaining notes are on the crystal's structure and ground state.", "The magnetic order is undecided, since the lowest states are too close to rank with confidence. DFT often gives a metal weak moments that the real one lacks, so this one's may not be real."]}, "run_times": {"this_calculation": ["r²SCAN single point with force-theorem magnetic anisotropy, stopped by an error (12 atoms, 245 k-points, spin-polarised): 22 s on 16 vCPUs (AMD EPYC)."]}}